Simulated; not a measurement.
{"formula": "Ca3Cu4Zn2", "space_group": "C2/m", "property": "optical response and colour of a metal", "method": {"name": "r²SCAN", "program": "dft", "known_error": "In our tests on 21 metals, its reflectance near 633 nm missed the measured one by 4 percentage points in the median, but by 19 to 28 in copper, TiN and AuAl₂, and in an earlier test by 38 in VN."}, "notes": ["The spectrum is that of independent particles, without local fields or spin–orbit coupling. The free electrons' damping isn't calculated, but taken as 0.1 eV. The transitions between bands are smeared by 0.1 eV, and their lifetimes, which would smooth peaks and dips, are left out.", "A reflectance is a flat surface's at normal incidence, and the colour is that of its mirror reflection in daylight. They and ε are means over polarisations. The film is free-standing and has that mean ε, and the sunlight is AM1.5G. The sphere is far smaller than the wavelength, and a value for a range is a mean over photon energy. The dip is the lowest clear local minimum from 390 to 750 nm, and its place is only rough.", "r²SCAN puts the filled d bands of Cu too high, so any transitions from them begin too low, in a true metal by some tenths of an eV.", "The lowest plasmon is taken as the first energy at which ε₁ rises through zero with an ε₂ under 2, or under 5 if that zero is sharp. The strongest peak of energy loss can lie far higher. Over 8 eV ε₁ often grazes zero, so the plasmon can be many eV wide, and another zero could have counted. Its energy hasn't been tested against measurement."], "caution": "The crystal's structure or ground state is in some doubt; see the notes after the results.", "values": {"unscreened_plasma_energy_of_free_electrons_eV": 4.96, "least_unscreened_plasma_energy_over_polarisations_eV": 4.09, "polarisation_of_plasmon_and_onset": "in the direction in which the crystal conducts best", "lowest_plasmon_eV": 11.24, "interband_onset_eV": null, "reflectance_percent": {"450 nm": 62, "550 nm": 72, "633 nm": 69, "650 nm": 69}, "permittivity_at_633_nm": {"ε1": -13, "ε2": 12}, "dip_in_reflectance": {"wavelength_nm": 670, "reflectance_percent": 69}, "interband_ε2": {"0.5 eV": 90, "0.75 eV": 37, "1 eV": 22, "1.25 eV": 20, "1.5 eV": 18, "2 eV": 12, "3 eV": 5.6, "5 eV": 2.8}, "plasmonic_quality_−ε1/ε2_at_633_nm": 1.0, "colour_CIELAB": {"L*": 88, "a*": -5, "b*": 7, "C*": 9}, "sunlight_absorbed_by_an_opaque_piece_percent": 28, "daylight_through_a_10_nm_film_percent": 35, "width_of_hyperbolic_range_eV": 0.0, "absorption_of_a_small_sphere_in_water_um2_per_um3": {"400 to 700 nm": 28, "700 to 1350 nm": 4.9}, "mean_interband_ε2_from_800_to_2500_nm": 31}, "structure": {"cell": {"a": 10.496, "b": 4.274, "c": 8.33, "beta": 108.91}, "sites": [["Ca", "2a", 0, 0, 0], ["Ca", "4i", 0.3649, 0, 0.3069], ["Cu", "4i", 0.093, 0, 0.4287], ["Cu", "4i", 0.2714, 0, 0.9363], ["Zn", "4i", 0.3351, 0, 0.6715]], "relaxed_in": "r²SCAN", "starting_structure": "a calculated one from the Alexandria database"}, "ground_state": {"method": "r²SCAN", "program": "dft", "energy_above_hull_meV_per_atom": 43, "magnetic_order": "none"}, "notes_on_the_results": {"notes": ["The free electrons' plasma energy is 4.96 eV (5.8 along b, 4.9 at 7° from c and 4.1 nearly perpendicular to the bc plane). The plasmon is given for light polarised in the direction in which the crystal conducts best. With the transitions between bands, the lowest plasmon lies at 11.24 eV, where that polarisation's ε₁ rises through zero and ε₂, with the free electrons' part, is 0.68.", "For light polarised in the direction in which the crystal conducts best, the ε₂ of the transitions between bands is already over 1 at 0.3 eV, the lowest energy that is looked at, so no onset is given. A clear window, in which it stays under 1 just above the plasmon, is looked for only where the plasmon lies under 5 eV.", "At 633 nm, by axis, ε is −19 + 13i at 26° from c, −16 + 12i along b and −2.9 + 13i at 45° from a. Depending on the polarisation, the reflectance runs from 52 to 79%, a contrast of 27 points.", "Between 0.5 and 5 eV, a small sphere of it in water absorbs with its most prominent peak at 4.56 eV, where its cross-section for each volume is 144 μm² per μm³ and ε is −2.9 + 2.7i for the polarisation that absorbs most. The sphere's plasmon needs ε₁ near −3.5 and a small ε₂.", "The remaining notes are on the crystal's structure and ground state.", "The crystal lies 43 meV per atom above another structure of this formula, one from OQMD in space group C2/m too but with its atoms arranged differently."]}, "run_times": {"this_property": ["r²SCAN single point with independent-particle optics (9 atoms, 384 k-points, 192-point k-mesh for the optics, 133 bands, k·p interpolation between the k-points): 39 s on 16 vCPUs (AMD EPYC)."]}}